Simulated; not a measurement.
{"formula": "C10H12Br10S8", "space_group": "P-1", "property": "orbital make-up of the electronic states", "method": {"name": "r²SCAN+rVV10, with Löwdin's projections of the states", "program": "our DFT code", "known_error": "In our tests on 61 crystals, our DFT code and VASP agreed within 0.05 eV on a centre and 1 point on a share nine times in ten, but another choice of orbitals often changes a share by 10 to 60% of itself, and typically moves a centre by 0.1 eV, or by 0.3 for an early metal's d and 0.7 for a metal's p."}, "notes": ["Our DFT code projects the states on free atoms' orbitals, made orthogonal by Löwdin's method, and our own script averages over energy, so counts and shares are approximate.", "A shell's centre is the mean energy of the middle 80% of its filled states, over all its element's atoms, and its marks are the means around their 10% and 90% points. Its count includes its share of the bonds, so a formally empty shell has one too.", "Energies are from the valence-band top, and states are counted down to −12 eV, or −17 for C 2p, S 3p and Br 4p. A shell may have gaps between its marks, so its centre is a mean and needn't be a level. Weight in a distant band can pull a mark far out, and the centre too.", "The shares of the highest filled and the lowest empty state are means over any states that are degenerate with them. Those within 0.3 eV can differ, since a flatter band nearby can outweigh that state.", "The rest of the states lies in shells that aren't named, such as most elements' outer s, or in no orbital, as between the atoms.", "These states are calculated without spin–orbit coupling, which would split Br 4p."], "caution": "The crystal's structure or ground state is in some doubt; see the notes after the results.", "structure": {"cell": {"a": 6.437, "b": 7.023, "c": 17.21, "alpha": 82.94, "beta": 80.7, "gamma": 69.47}, "sites": [["C", "2i", 0.0998, 0.2459, 0.4609], ["C", "2i", 0.262, 0.9017, 0.7267], ["C", "2i", 0.2743, 0.3723, 0.0782], ["C", "2i", 0.3237, 0.2765, 0.3132], ["C", "2i", 0.356, 0.2949, 0.2314], ["H", "2i", 0.0648, 0.704, 0.5042], ["H", "2i", 0.1535, 0.0825, 0.454], ["H", "2i", 0.1425, 0.4414, 0.0407], ["H", "2i", 0.2181, 0.2826, 0.4901], ["H", "2i", 0.4013, 0.4449, 0.0625], ["H", "2i", 0.3436, 0.2086, 0.0719], ["S", "2i", 0.0638, 0.3868, 0.366], ["S", "2i", 0.1385, 0.4251, 0.1771], ["S", "2i", 0.372, 0.8118, 0.8116], ["S", "2i", 0.4384, 0.8488, 0.643], ["Br", "2i", 0.0347, 0.9366, 0.2746], ["Br", "2i", 0.152, 0.92, 0.0379], ["Br", "2i", 0.4166, 0.2698, 0.8833], ["Br", "2i", 0.4531, 0.3131, 0.731], ["Br", "2i", 0.495, 0.6456, 0.4185]], "relaxed_in": "r²SCAN+rVV10", "starting_structure": "a measured one from the Crystallography Open Database"}, "values": {"filled_shells": {"C 2p": {"electrons_per_atom": 3.2, "centre_eV": null, "lower_mark_eV": null, "upper_mark_eV": -2.9}, "H 1s": {"electrons_per_atom": 0.6, "centre_eV": -5.74, "lower_mark_eV": -8.9, "upper_mark_eV": -3.4}, "S 3p": {"electrons_per_atom": 3.8, "centre_eV": null, "lower_mark_eV": null, "upper_mark_eV": -1.0}, "Br 4p": {"electrons_per_atom": 5.1, "centre_eV": -2.61, "lower_mark_eV": -5.6, "upper_mark_eV": -1.1}}, "shares_within_0.3_eV_of_the_valence_band_top_percent": {"S 3p": 57, "C 2p": 28, "Br 4p": 10, "H 1s": 3, "the rest": 2}, "shares_within_0.3_eV_of_the_conduction_band_bottom_percent": {"Br 4p": 91, "S 3p": 2, "C 2p": 2, "the rest": 6}, "shares_of_the_highest_filled_state_percent": {"S 3p": 53, "C 2p": 31, "Br 4p": 11, "H 1s": 3, "the rest": 2}, "shares_of_the_lowest_empty_state_percent": {"Br 4p": 92, "S 3p": 1, "C 2p": 1, "the rest": 6}}, "ground_state": {"method": "r²SCAN+rVV10", "program": "our DFT code", "energy_above_hull_meV_per_atom": 146, "magnetic_order": "none"}, "notes_on_the_results": {"notes": ["Part of C 2p lies far down, among the s bands, which pull its lower mark down to −13.2 eV, and can pull its centre too, which comes out at −6.46 eV, so neither is given as a value.", "Part of S 3p lies far down, among the s bands, which pull its lower mark down to −9.5 eV, and can pull its centre too, which comes out at −4.46 eV, so neither is given as a value.", "The remaining notes are on the crystal's structure and ground state.", "In our tests on crystals of molecules, so narrow a gap in r²SCAN+rVV10 was typically 25 to 40% narrower than HSE06's, which may itself be too narrow."]}, "run_times": {"this_property": ["Our DFT code, r²SCAN+rVV10 single point with density of states (40 atoms, 60 k-points, 360-point k-mesh for the density of states): 2.2 min on 16 vCPUs (AMD EPYC)."]}}